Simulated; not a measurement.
{"material": "amorphous Mg₅₀Si₅₀ oxynitride with 20% N", "family": "silicate glasses and oxynitrides", "design": {"base": "Si", "second": "Mg", "second_percent": 50, "third": null, "third_percent": 0, "fourth": null, "fourth_percent": 0, "nitrogen": 20}, "nominal_atomic_percent": {"Mg": 21.15, "N": 11.54, "O": 46.15, "Si": 21.15}, "method": "One cell of this glass, which learned potentials quenched from the melt and DFT then relaxed. One cell's values scatter about the glass's. Springs kept the hot anions from pairing. So fast a quench leaves more disorder than a real glass has, and the composition may really crystallise or unmix. VASP then calculated the cells in r²SCAN+rVV10 at one k-point, without spin. A cell counts as relaxed if no force is over 0.15 eV/Å. A learned potential proposes how the ions follow a strain or a field, and directions in which it slides are pinned. That can leave one cell's modulus a fifth too high. The moduli are Voigt's averages, an upper bound. Neighbours are counted within 1.32 times the cation's usual distance to its three nearest anions, and their means are over the cations. The mean bond length averages each kind of bond's median. The formation energy is from the elements' crystals and molecules, whose runs had their own cutoff and k-meshes, with no correction. The electrons' responses are plain r²SCAN's. The spectrum is of independent electrons on a finer mesh, with the empty bands raised by HSE06's shift. Tauc's line is fitted where α is 30,000 to 200,000 per cm, and no gap is given where it ends well below the cells' lowest transitions. The index is at 633 nm, from ε∞ in a finite field, with that spectrum's dispersion.", "check_against_measurements": {"summary": "Against measurements on dense films and bulk glasses of oxides and oxynitrides, this method's mean error, and its root-mean-square error in a change, were: density 1% low and 5% (45 cases); Young's modulus 18% low and 21% (29 cases); index 1% high and 3% (34 cases); dielectric constant κ 3% low and 37% (76 cases); Tauc gap 13% low and 23% (31 cases, and 1 with no value). Over amorphous materials of all sorts, they were 1% high and 2% for 50 bond lengths, and 1% high and 13% for 53 coordination numbers. No formation energy or thermal conductivity was compared.", "properties": {"density": {"bar": "met", "least_change_taken_as_resolved": "12%"}, "Young's modulus": {"bar": "missed, with an error in a change of 21% (23% among films), against a bar of 11% and 64% for predicting no change", "least_change_taken_as_resolved": "26%"}, "refractive index": {"bar": "missed, with an error in a change of 4.1% among films, against a bar of 3.5% and 19% for predicting no change", "least_change_taken_as_resolved": "7%"}, "dielectric constant κ": {"bar": "missed, with an error in a change of 37% (45% among films), against a bar of 15% and 90% for predicting no change", "least_change_taken_as_resolved": "45%"}, "Tauc gap": {"bar": "missed, with an error in a change of 23%, against a bar of 9% and 39% for predicting no change", "least_change_taken_as_resolved": "26%"}, "mean bond length": {"bar": "missed, with an error in a change of 2.7% among films, against a bar of 2% and 22% for predicting no change", "least_change_taken_as_resolved": "4%"}, "mean coordination number": {"bar": "missed, with an error in a change of 13% (15% among films), against a bar of 10% and 69% for predicting no change", "least_change_taken_as_resolved": "17%"}}}, "atoms_in_the_cell": {"Mg": 22, "N": 12, "O": 48, "Si": 22}, "density_g_per_cm3": 2.771, "youngs_modulus_gpa": 127.987, "mean_coordination": 4.364, "mean_bond_length_angstrom": 1.861, "formation_energy_ev_per_atom": -2.587, "bulk_modulus_gpa": 95.861, "shear_modulus_gpa": 50.094, "failures": [], "structure_from_the_learned_potential": {"cubic_cell_side_angstrom": 10.817, "positions_angstrom": {"Mg": [[8.486, 3.424, 10.721], [10.806, 4.693, 5.407], [5.34, 3.637, 0.839], [3.03, 5.725, 1.486], [10.486, 6.827, 10.507], [7.319, 10.388, 4.005], [5.779, 5.014, 3.502], [9.826, 10.43, 2.439], [0.502, 1.794, 7.857], [2.753, 3.053, 2.504], [7.468, 10.472, 10.779], [1.74, 8.1, 2.224], [9.859, 7.876, 3.94], [1.608, 0.399, 1.309], [1.44, 4.556, 8.173], [5.003, 9.721, 8.819], [10.43, 2.777, 2.773], [5.029, 2.072, 4.082], [2.364, 10.473, 7.751], [6.831, 7.388, 10.21], [1.26, 0.623, 4.925], [3.714, 5.446, 6.306]], "N": [[5.188, 6.553, 4.769], [9.638, 4.61, 1.539], [6.778, 3.623, 4.8], [8.133, 1.374, 5.287], [6.19, 2.062, 7.313], [9.047, 9.844, 9.602], [5.748, 0.346, 5.096], [3.08, 6.946, 10.591], [8.212, 4.501, 9.03], [5.601, 5.884, 9.674], [4.328, 3.511, 5.761], [7.981, 10.474, 7.011]], "O": [[4.015, 9.106, 4.523], [10.715, 10.621, 0.651], [7.416, 6.429, 2.504], [9.764, 3.387, 4.562], [3.909, 1.966, 9.145], [8.103, 7.231, 5.276], [8.513, 6.644, 0.188], [0.489, 0.966, 2.99], [7.889, 1.688, 0.363], [10.749, 5.636, 8.975], [6.098, 4.748, 7.324], [6.743, 8.66, 0.896], [6.731, 8.542, 3.587], [2.545, 7.191, 5.426], [7.762, 0.057, 2.207], [3.196, 5.505, 8.191], [7.101, 4.4, 1.04], [6.029, 8.684, 6.089], [8.359, 2.463, 2.848], [3.259, 7.105, 2.873], [5.969, 0.468, 9.577], [2.84, 2.088, 4.215], [4.23, 10.232, 7.1], [0.758, 0.124, 8.92], [4.274, 4.346, 2.368], [6.702, 8.827, 8.901], [2.405, 9.389, 0.976], [10.597, 0.745, 6.275], [0.802, 6.549, 1.417], [9.248, 9.911, 4.579], [6.003, 3.245, 9.678], [5.814, 2.005, 2.17], [0.89, 8.667, 3.823], [1.204, 4.154, 2.52], [3.165, 9.354, 9.239], [1.861, 4.229, 5.983], [10.468, 3.537, 7.557], [10.672, 7.668, 5.909], [10.575, 5.988, 3.807], [1.676, 9.697, 6.068], [8.805, 7.931, 7.769], [0.725, 8.521, 10.019], [2.68, 2.025, 0.779], [9.413, 5.564, 6.707], [1.532, 2.966, 9.294], [3.531, 4.278, 10.542], [9.072, 8.505, 2.308], [2.172, 1.647, 6.635]], "Si": [[3.807, 7.484, 4.313], [9.226, 7.141, 6.481], [5.907, 3.489, 6.3], [8.255, 2.844, 4.482], [0.118, 5.373, 2.339], [9.207, 0.154, 5.839], [8.22, 5.521, 1.339], [8.131, 9.349, 8.309], [7.52, 8.087, 2.164], [2.789, 2.849, 5.728], [3.896, 5.808, 9.64], [7.357, 1.605, 1.877], [6.508, 7.626, 4.975], [1.3, 8.342, 5.362], [2.857, 2.759, 10.137], [4.889, 9.844, 5.712], [6.878, 0.848, 6.341], [5.54, 1.859, 8.915], [10.673, 10.04, 9.943], [6.541, 4.688, 8.918], [9.613, 4.756, 8.189], [2.432, 8.511, 10.389]]}}, "structure_relaxed_by_dft": {"cubic_cell_side_angstrom": 10.777, "positions_angstrom": {"Mg": [[8.489, 3.407, 10.688], [10.775, 4.695, 5.364], [5.309, 3.627, 0.829], [3.003, 5.696, 1.476], [10.443, 6.815, 10.453], [7.295, 10.357, 3.989], [5.792, 5.002, 3.461], [9.793, 10.387, 2.434], [0.492, 1.782, 7.828], [2.754, 3.048, 2.51], [7.429, 10.427, 10.754], [1.721, 8.071, 2.212], [9.818, 7.868, 3.937], [1.617, 0.392, 1.323], [1.429, 4.536, 8.133], [4.973, 9.682, 8.796], [10.407, 2.761, 2.761], [5.016, 2.079, 4.069], [2.369, 10.473, 7.729], [6.812, 7.357, 10.162], [1.272, 0.603, 4.904], [3.686, 5.432, 6.27]], "N": [[5.172, 6.523, 4.747], [9.607, 4.578, 1.537], [6.759, 3.613, 4.775], [8.115, 1.364, 5.263], [6.17, 2.064, 7.288], [9.0, 9.795, 9.582], [5.725, 0.356, 5.063], [3.055, 6.92, 10.551], [8.176, 4.488, 9.008], [5.573, 5.859, 9.654], [4.312, 3.506, 5.734], [7.957, 10.437, 6.988]], "O": [[3.989, 9.076, 4.496], [10.673, 10.604, 0.66], [7.381, 6.396, 2.501], [9.746, 3.373, 4.539], [3.877, 1.936, 9.118], [8.081, 7.205, 5.245], [8.484, 6.623, 0.198], [0.494, 0.954, 2.994], [7.861, 1.68, 0.342], [10.71, 5.623, 8.926], [6.085, 4.749, 7.295], [6.702, 8.623, 0.883], [6.707, 8.517, 3.567], [2.538, 7.144, 5.405], [7.727, 0.048, 2.186], [3.182, 5.477, 8.151], [7.07, 4.366, 1.043], [6.01, 8.661, 6.06], [8.336, 2.445, 2.827], [3.239, 7.072, 2.851], [5.95, 0.459, 9.543], [2.825, 2.063, 4.207], [4.232, 10.222, 7.078], [0.752, 0.133, 8.895], [4.263, 4.338, 2.365], [6.659, 8.78, 8.855], [2.4, 9.36, 0.979], [10.578, 0.729, 6.25], [0.792, 6.526, 1.397], [9.218, 9.861, 4.553], [5.962, 3.232, 9.646], [5.784, 1.998, 2.154], [0.895, 8.649, 3.819], [1.211, 4.148, 2.533], [3.14, 9.33, 9.199], [1.843, 4.21, 5.964], [10.409, 3.498, 7.537], [10.642, 7.635, 5.903], [10.529, 5.988, 3.79], [1.692, 9.653, 6.074], [8.765, 7.885, 7.75], [0.712, 8.497, 9.987], [2.667, 2.018, 0.792], [9.373, 5.527, 6.668], [1.501, 2.959, 9.273], [3.508, 4.259, 10.507], [9.049, 8.466, 2.287], [2.179, 1.637, 6.639]], "Si": [[3.8, 7.452, 4.286], [9.192, 7.106, 6.461], [5.89, 3.493, 6.27], [8.234, 2.834, 4.46], [0.115, 5.357, 2.328], [9.184, 0.147, 5.82], [8.19, 5.486, 1.336], [8.091, 9.308, 8.283], [7.493, 8.055, 2.147], [2.783, 2.835, 5.717], [3.874, 5.794, 9.602], [7.327, 1.6, 1.855], [6.484, 7.596, 4.952], [1.307, 8.307, 5.356], [2.832, 2.746, 10.106], [4.868, 9.821, 5.68], [6.852, 0.849, 6.316], [5.512, 1.846, 8.876], [10.623, 10.011, 9.914], [6.51, 4.67, 8.894], [9.568, 4.73, 8.155], [2.417, 8.482, 10.35]]}}, "run_times": ["melt and quench on the learned potential PET-MAD-S 1.6 (with VASP's single points, to correct its pressure), 6 runs (104 atoms): 4,289 to 4,578 s each on 4 vCPUs (Intel Xeon).", "r²SCAN+rVV10 relaxation in VASP, 6 runs (104 atoms): 261 to 435 s each on 16 vCPUs (AMD EPYC, Intel Xeon).", "r²SCAN response to a field in VASP, 4 runs (104 atoms): 686 to 1,147 s each on 16 vCPUs (AMD EPYC).", "r²SCAN+rVV10 force constants in VASP, 4 runs (104 atoms): 374 to 498 s each on 16 vCPUs (AMD EPYC, Intel Xeon).", "r²SCAN+rVV10 elastic constants in VASP, 6 runs (104 atoms): 556 to 971 s each on 16 vCPUs (AMD EPYC).", "HSE06 levels in VASP, 4 runs (104 atoms): 77 to 151 s each on 16 vCPUs (AMD EPYC, Intel Xeon).", "r²SCAN optical spectrum in VASP, 4 runs (104 atoms): 385 to 596 s each on 16 vCPUs (AMD EPYC, Intel Xeon)."]}